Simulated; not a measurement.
{"formula": "Cs2CuNbSe4", "space_group": "Fddd", "property": "the band gap in LAK, TASK, mTASK or HLE17, semilocal stand-ins for a hybrid", "method": {"name": "a meta-GGA made for gaps, starting from the crystal as relaxed in r²SCAN+rVV10", "program": "VASP 6.6.1", "settings": {"functional": "TASK"}, "run_in": "TASK", "in_general": "Each meta-GGA is self-consistent on the ground state's structure and magnetic order, without spin–orbit coupling. Against measured gaps, our mean signed errors for s–p semiconductors and for insulators over 4.5 eV were: TASK +0.1 and −0.5 eV, mTASK +0.4 and +0.5, LAK −0.2 and −2.4, HLE17 −0.3 and −1.7, and r²SCAN −0.6 and −2.5. All were low for oxides with empty d shells, and TASK averaged −0.7 in oxides and fluorides. VASP gives the levels, and our own scripts find the band edges. Any check in GPAW calls Libxc through a wrapper of our own for LAK and HLE17, and makes some of its PAW files afresh."}, "structure": {"origin_choice": 2, "cell": {"a": 5.773, "b": 14.454, "c": 25.259}, "sites": [["Cs", "16g", 0.125, 0.125, 0.4461], ["Cu", "8a", 0.125, 0.125, 0.125], ["Nb", "8b", 0.125, 0.125, 0.625], ["Se", "32h", 0.1219, 0.2796, 0.9295]], "relaxed_in": "r²SCAN+rVV10", "starting_structure": "a measured one from the Crystallography Open Database"}, "values": {"band_gap_in_TASK_in_eV": 2.23, "excess_of_the_least_direct_gap_over_the_band_gap_in_TASK_in_eV": 0.3}, "notes_on_the_results": {"notes": ["Band gap in TASK, by VASP, on the structure that r²SCAN+rVV10 gave: 2.23 eV, indirect, from a point near k = (0.53, 0.17, 0.83) to Γ. The least direct gap is 2.52 eV, at a point near k = (0.55, 0, 0). Here k is in the reciprocal axes of the conventional cell.", "Band gap in r²SCAN+rVV10 itself, by our DFT code in the ground state: 1.87 eV, indirect, from a point near k = (0.57, 0.08, 0.08) to Γ."]}, "run_times": {"this_calculation": ["VASP, TASK ground state and band-edge search (16 atoms, 20 k-points): 18 min on 16 vCPUs (AMD EPYC)."]}}